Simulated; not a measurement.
{"formula": "Sr3MgRh2O9", "space_group": "P-3m1", "property": "plasma frequency and Fermi velocity", "method": {"name": "r²SCAN", "program": "The DFT code and BoltzTraP2 26.3.1", "known_error": "In our tests on 28 metals, its plasma frequencies missed the measured ones by 13% in the median and were mostly too high, most of all in the magnets Fe and FeSn, at 1.7 and 2.6 times the measured."}, "notes": ["BoltzTraP2 interpolated the bands from 449 irreducible k-points. The sums over the Fermi surface are at 300 K, without spin–orbit coupling. The plasma frequency is Drude's, unscreened. All electrons are taken to have one mean free path λ, which isn't calculated. Correlations that make electrons heavier are left out.", "These are the figures of the magnetic order that is given, and can change much with that order.", "The remaining notes are on the crystal's structure and ground state.", "Without a U, r²SCAN can turn an insulating oxide or halide with moments into a metal.", "r²SCAN can give a metal moments that are too large, or that the real one lacks, and can choose the wrong order."], "caution": "Some of these results are doubtful; see the notes after them.", "values": {"plasma_frequency_eV": 1.7, "rms_fermi_velocity_1e5_m_per_s": 2.59, "resistivity_times_mean_free_path_1e-16_ohm_m2": 44.8, "lowest_plasma_frequency_eV": 0.1, "highest_plasma_frequency_eV": 2.08, "resistivity_times_mean_free_path_along_best_axis_1e-16_ohm_m2": 29.9, "resistivity_times_mean_free_path_along_worst_axis_1e-16_ohm_m2": null}, "structure": {"cell": {"a": 5.553, "c": 6.814}, "sites": [["Sr", "1a", 0, 0, 0], ["Sr", "2d", "1/3", "2/3", 0.3388], ["Mg", "1b", 0, 0, 0.5], ["Rh", "2d", "1/3", "2/3", 0.831], ["O", "3e", 0.5, 0, 0], ["O", "6i", 0.1709, 0.8291, 0.6723]], "relaxed_in": "r²SCAN", "starting_structure": "a calculated one from the Alexandria database"}, "ground_state": {"method": "r²SCAN", "program": "dft", "energy_above_hull_meV_per_atom": 0, "magnetic_order": "antiferromagnetic"}, "notes_on_the_results": {"notes": ["The plasma frequency is 2.08 eV in the ab plane and 0.10 along c, with a root mean square of 1.70. On their own k-mesh, these sums have 0.20 states per eV and atom at the Fermi level.", "The resistivity times λ is 29.9 × 10⁻¹⁶ Ω m² in the ab plane and 9200 along c, with a harmonic mean of 44.8. A product of over 999 isn't given as a value, since it is only rough, and the k-mesh's noise can make it far too low.", "A plasma frequency under 0.2 eV may be mostly the k-mesh's noise.", "The remaining notes are on the crystal's structure and ground state.", "The Rh ions lie on a symmetry axis and, by a rough count from the net moment, may have their d level partly filled. Uniform strains that split it led to no clearly lower state, but no run started from a Jahn–Teller distortion that alternates from ion to ion. So r²SCAN could have missed a gap that needs such a distortion, or an order of the orbitals or charges.", "The ground state leaves out spin–orbit coupling, which is strong on Rh, and can change or remove the moments, and with them the order and any gap."]}, "run_times": {"this_property": ["r²SCAN single point with band energies, 7 runs (30 atoms, 576 k-points, spin-polarised): from 38 s (bands at 31 k-points) to 2.3 min (bands at 320 k-points) on 16 vCPUs (AMD EPYC), summing to 11 min.", "BoltzTraP2, band interpolation and Boltzmann transport, 4 runs (30 atoms, 12 bands): from 4 s (31 irreducible k-points) to 5 s (204 irreducible k-points) on 4 vCPUs (AMD EPYC), summing to 18 s.", "Together these used 2.9 vCPU-hours."]}}